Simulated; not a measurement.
{"formula": "YNbRh2Bi2", "space_group": "Pmn2_1", "property": "electric field gradients and quadrupole couplings", "method": {"name": "r²SCAN", "program": "dft", "known_error": "In our tests on 74 crystals, 83 quadrupole couplings of various elements lay typically 10% from the measured ones, and within 25% four times in five, though small ones can be far off."}, "notes": ["The gradients are for atoms at rest. Vzz is the tensor's principal value of largest size. A coupling is the size of eQVzz/h, for the isotope's tabulated quadrupole moment Q (Stone, IAEA, INDC(NDS)-0833, 2021, and for Bi arXiv:2503.19488). A site's number counts its element's sites in the structure's order. The gradients are calculated with harder PAW data than usual, which can change the gradients at elements other than Bi by about a tenth.", "Spin–orbit coupling is left out, which can move the gradients at and beside Bi. In our tests it moved some heavy elements' by next to nothing, and Bi's in Bi₂Se₃ by over half."], "caution": "Some of these results are doubtful; see the notes after them.", "structure": {"cell": {"a": 4.57, "b": 9.1, "c": 6.447}, "sites": [["Y", "2a", 0, 0.1251, 0], ["Nb", "2a", 0, 0.6208, 0.0246], ["Rh", "2a", 0, 0.3917, 0.2824], ["Rh", "2a", 0, 0.8485, 0.237], ["Bi", "2a", 0, 0.1264, 0.4957], ["Bi", "2a", 0, 0.6258, 0.535]], "relaxed_in": "r²SCAN", "starting_structure": "a calculated one from the Open Quantum Materials Database"}, "values": {"sites": {"Y": {"Vzz_1e21_V_per_m2": 1.64, "asymmetry": 0.97}, "Nb": {"Vzz_1e21_V_per_m2": 0.93, "asymmetry": 0.76, "isotope": "93Nb", "quadrupole_coupling_size_MHz": 7.22, "highest_NQR_line_MHz": 1.15}, "Rh1": {"Vzz_1e21_V_per_m2": -4.04, "asymmetry": 0.34}, "Rh2": {"Vzz_1e21_V_per_m2": 12.0, "asymmetry": 0.29}, "Bi1": {"Vzz_1e21_V_per_m2": -11.9, "asymmetry": 0.6, "Vzz_axis": "at 55° to its shortest bond (to Rh)", "isotope": "209Bi", "quadrupole_coupling_size_MHz": 122, "highest_NQR_line_MHz": 19.7}, "Bi2": {"Vzz_1e21_V_per_m2": 7.97, "asymmetry": 0.7, "Vzz_axis": "at 48° to its shortest bond (to Rh)", "isotope": "209Bi", "quadrupole_coupling_size_MHz": 81.4, "highest_NQR_line_MHz": 13.0}}}, "ground_state": {"method": "r²SCAN", "program": "dft", "energy_above_hull_meV_per_atom": 0, "magnetic_order": "none"}, "notes_on_the_results": {"notes": ["By Löwdin's projections, Bi1's p orbital along the axis of Vzz holds 1.24 electrons, and the two across it 1.20 each on average; Bi2's p orbital along the axis of Vzz holds 1.16 electrons, and the two across it 1.19 each on average. These counts move charge from anions to cations, so they compare only between sites with like neighbours, and to about 0.03 electron. In our tests an imbalance of under 0.2 electron followed the gradient poorly.", "Where the asymmetry is near 1, Vzz's sign and axis say little.", "The remaining notes are on the crystal's structure and ground state.", "Spin–orbit coupling narrows the gap in r²SCAN little, if at all. In our tests on such compounds of Pb, Bi or Po, that gap was typically 20 to 30% narrower than HSE06's, which may itself be too wide."]}, "run_times": {"this_property": ["r²SCAN single point with electric field gradients (12 atoms, 140 k-points, 800 eV cutoff): 80 s on 4 vCPUs (AMD EPYC).", "r²SCAN single point (12 atoms, 140 k-points): 42 s on 4 vCPUs (AMD EPYC).", "Together these used 8.1 vCPU-minutes."]}}